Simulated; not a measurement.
{"series": "Wet etching by HF, with 6 further water molecules: Si(SiH₃)–SiH₃, with OH or F on the centre", "what_changes": "the number of F groups on the centre", "about": "These values are gathered from the members' own records, and the series may have further members that aren't given here. A pair of members is compared in the methods that have both. The methods disagree on it if two put it in opposite orders, each by more than any stated margin, and it's otherwise too close to tell if one is within that margin. Signs are counted likewise. A percentage is null where the mean size is within the margin. Agreement between methods doesn't show that they're right.", "quantities": [{"quantity": "the free-energy barrier at 25 °C, in kJ/mol, as the largest rise from the separate reactants, their complex or an intermediate", "methods_and_checks": ["Each cluster is a free molecule, whose name gives the bond that breaks after a dash, or as atoms 1 and 2 of its SMILES, and one step's rate isn't a film's etch rate. The functionals' values are def2-TZVPD single points by PySCF 2.15.1, in SMD water unless another continuum is named, on B3LYP-D4's structures, which a learned potential proposed, and with B3LYP-D4's vibrations. Any CCSD(T) is Psi4 1.11's DLPNO, with MP2's correction to the basis limit and ωB97M-V's solvation. The separate reactants are the cluster alone, and the etchant with its waters, each at 1 mol/L but for water, which is pure. Every method's barrier is along the path whose top is the lowest found by ωB97M-V, though it may start from a minimum beside that path, and every method's highest free energy is on that same path, which needn't be the lowest by the other methods. These calculations missed their check against measurements. ωB97M-V's barriers are 13 kJ/mol (17%) off on average for molecules in water, and order 49 of 53 clearly different pairs rightly, but its differences are about as far off as the measured ones are large. Against films' etch rates it's 27 kJ/mol (30%) off for Si, Ge and their compounds, and 44 (54%) too low for metals' oxides. It orders only 24 of 35 clear pairs of films rightly, and wrongly makes nitride faster than silica in dilute HF, and Ge slower than Si in H₂O₂."], "members": [{"member": "Si(SiH₃)(OH)₂–SiH₃", "note": "Associative. Its record lists a doubt.", "ωB97M-V": 62.9, "PBE0-D3(BJ)": 69.2, "r²SCAN-D4": 62.9, "LC-ωPBE-D3(BJ)": 88.5, "ωB97M-V in C-PCM": 71.1}, {"member": "Si(SiH₃)F₂–SiH₃", "note": "Associative. Its record lists a doubt.", "ωB97M-V": 73.7, "PBE0-D3(BJ)": 86.2, "r²SCAN-D4": 75.5, "LC-ωPBE-D3(BJ)": 97.8, "ωB97M-V in C-PCM": 88.0}], "agreement": {"margin": 4.0, "all methods": {"on_each_member's_sign": {"agree": 2, "disagree": 0}, "on_each_pair's_order": {"agree": 1, "disagree": 0}}, "PBE0-D3(BJ) against ωB97M-V": {"on_each_member's_sign": {"agree": 2, "disagree": 0}, "on_each_pair's_order": {"agree": 1, "disagree": 0}, "mean_difference": 9.4, "mean_absolute_difference_as_percent_of_the_mean_size": 13.8, "mean_absolute_difference_in_changes_between_members_as_percent_of_their_mean_size": 57.4}, "r²SCAN-D4 against ωB97M-V": {"on_each_member's_sign": {"agree": 2, "disagree": 0}, "on_each_pair's_order": {"agree": 1, "disagree": 0}, "mean_difference": 0.9, "mean_absolute_difference_as_percent_of_the_mean_size": 1.3, "mean_absolute_difference_in_changes_between_members_as_percent_of_their_mean_size": 16.7}, "LC-ωPBE-D3(BJ) against ωB97M-V": {"on_each_member's_sign": {"agree": 2, "disagree": 0}, "on_each_pair's_order": {"agree": 1, "disagree": 0}, "mean_difference": 24.8, "mean_absolute_difference_as_percent_of_the_mean_size": 36.4, "mean_absolute_difference_in_changes_between_members_as_percent_of_their_mean_size": 13.9}, "ωB97M-V in C-PCM against ωB97M-V": {"on_each_member's_sign": {"agree": 2, "disagree": 0}, "on_each_pair's_order": {"agree": 1, "disagree": 0}, "mean_difference": 11.2, "mean_absolute_difference_as_percent_of_the_mean_size": 16.5, "mean_absolute_difference_in_changes_between_members_as_percent_of_their_mean_size": 56.5}}}, {"quantity": "the path's highest free energy above the separate reactants at 25 °C, in kJ/mol", "methods_and_checks": ["Each cluster is a free molecule, whose name gives the bond that breaks after a dash, or as atoms 1 and 2 of its SMILES, and one step's rate isn't a film's etch rate. The functionals' values are def2-TZVPD single points by PySCF 2.15.1, in SMD water unless another continuum is named, on B3LYP-D4's structures, which a learned potential proposed, and with B3LYP-D4's vibrations. Any CCSD(T) is Psi4 1.11's DLPNO, with MP2's correction to the basis limit and ωB97M-V's solvation. The separate reactants are the cluster alone, and the etchant with its waters, each at 1 mol/L but for water, which is pure. Every method's barrier is along the path whose top is the lowest found by ωB97M-V, though it may start from a minimum beside that path, and every method's highest free energy is on that same path, which needn't be the lowest by the other methods. These calculations missed their check against measurements. ωB97M-V's barriers are 13 kJ/mol (17%) off on average for molecules in water, and order 49 of 53 clearly different pairs rightly, but its differences are about as far off as the measured ones are large. Against films' etch rates it's 27 kJ/mol (30%) off for Si, Ge and their compounds, and 44 (54%) too low for metals' oxides. It orders only 24 of 35 clear pairs of films rightly, and wrongly makes nitride faster than silica in dilute HF, and Ge slower than Si in H₂O₂."], "members": [{"member": "Si(SiH₃)(OH)₂–SiH₃", "ωB97M-V": 62.9, "PBE0-D3(BJ)": 69.2, "r²SCAN-D4": 62.9, "LC-ωPBE-D3(BJ)": 88.5, "ωB97M-V in C-PCM": 71.1}, {"member": "Si(SiH₃)F₂–SiH₃", "ωB97M-V": 73.7, "PBE0-D3(BJ)": 86.2, "r²SCAN-D4": 75.5, "LC-ωPBE-D3(BJ)": 97.8, "ωB97M-V in C-PCM": 88.0}], "agreement": {"margin": 4.0, "all methods": {"on_each_member's_sign": {"agree": 2, "disagree": 0}, "on_each_pair's_order": {"agree": 1, "disagree": 0}}, "PBE0-D3(BJ) against ωB97M-V": {"on_each_member's_sign": {"agree": 2, "disagree": 0}, "on_each_pair's_order": {"agree": 1, "disagree": 0}, "mean_difference": 9.4, "mean_absolute_difference_as_percent_of_the_mean_size": 13.8, "mean_absolute_difference_in_changes_between_members_as_percent_of_their_mean_size": 57.4}, "r²SCAN-D4 against ωB97M-V": {"on_each_member's_sign": {"agree": 2, "disagree": 0}, "on_each_pair's_order": {"agree": 1, "disagree": 0}, "mean_difference": 0.9, "mean_absolute_difference_as_percent_of_the_mean_size": 1.3, "mean_absolute_difference_in_changes_between_members_as_percent_of_their_mean_size": 16.7}, "LC-ωPBE-D3(BJ) against ωB97M-V": {"on_each_member's_sign": {"agree": 2, "disagree": 0}, "on_each_pair's_order": {"agree": 1, "disagree": 0}, "mean_difference": 24.8, "mean_absolute_difference_as_percent_of_the_mean_size": 36.4, "mean_absolute_difference_in_changes_between_members_as_percent_of_their_mean_size": 13.9}, "ωB97M-V in C-PCM against ωB97M-V": {"on_each_member's_sign": {"agree": 2, "disagree": 0}, "on_each_pair's_order": {"agree": 1, "disagree": 0}, "mean_difference": 11.2, "mean_absolute_difference_as_percent_of_the_mean_size": 16.5, "mean_absolute_difference_in_changes_between_members_as_percent_of_their_mean_size": 56.5}}}, {"quantity": "the free energy of the whole reaction with the neutral reagent, between separate molecules with no explicit water at 25 °C, in kJ/mol", "methods_and_checks": ["Each cluster is a free molecule, whose name gives the bond that breaks after a dash, or as atoms 1 and 2 of its SMILES, and one step's rate isn't a film's etch rate. The functionals' values are def2-TZVPD single points by PySCF 2.15.1, in SMD water unless another continuum is named, on B3LYP-D4's structures, which a learned potential proposed, and with B3LYP-D4's vibrations. Any CCSD(T) is Psi4 1.11's DLPNO, with MP2's correction to the basis limit and ωB97M-V's solvation. The separate reactants are the cluster alone, and the etchant with its waters, each at 1 mol/L but for water, which is pure.", "Against eight measured equilibria, ωB97M-V's net reactions are 28 kJ/mol (109%) too favourable for the four in which HF replaces a borate's OH, and 6 (47%) off on average for the rest.", "Against the NBS tables (Wagman et al., J. Phys. Chem. Ref. Data 11, Suppl. 2, 1982), ωB97M-V in SMD hydrates a lone HF 14 kJ/mol (43%) too weakly, and a water 4 kJ/mol (16%) too strongly, which by itself makes the side with HF too high."], "members": [{"member": "Si(SiH₃)(OH)₂–SiH₃", "ωB97M-V": -163.4, "PBE0-D3(BJ)": -140.1, "r²SCAN-D4": -158.7, "LC-ωPBE-D3(BJ)": -147.7, "CCSD(T)": -158.3, "ωB97M-V in C-PCM": -165.0}, {"member": "Si(SiH₃)F₂–SiH₃", "ωB97M-V": -158.3, "PBE0-D3(BJ)": -135.7, "r²SCAN-D4": -154.2, "LC-ωPBE-D3(BJ)": -142.3, "CCSD(T)": -155.2, "ωB97M-V in C-PCM": -159.9}], "agreement": {"margin": 4.0, "all methods": {"on_each_member's_sign": {"agree": 2, "disagree": 0}, "on_each_pair's_order": {"agree": 0, "disagree": 0, "too_close_to_tell": 1}}, "PBE0-D3(BJ) against ωB97M-V": {"on_each_member's_sign": {"agree": 2, "disagree": 0}, "on_each_pair's_order": {"agree": 1, "disagree": 0}, "mean_difference": 23.0, "mean_absolute_difference_as_percent_of_the_mean_size": 14.3, "mean_absolute_difference_in_changes_between_members_as_percent_of_their_mean_size": 13.7}, "r²SCAN-D4 against ωB97M-V": {"on_each_member's_sign": {"agree": 2, "disagree": 0}, "on_each_pair's_order": {"agree": 1, "disagree": 0}, "mean_difference": 4.4, "mean_absolute_difference_as_percent_of_the_mean_size": 2.7, "mean_absolute_difference_in_changes_between_members_as_percent_of_their_mean_size": 11.8}, "LC-ωPBE-D3(BJ) against ωB97M-V": {"on_each_member's_sign": {"agree": 2, "disagree": 0}, "on_each_pair's_order": {"agree": 1, "disagree": 0}, "mean_difference": 15.9, "mean_absolute_difference_as_percent_of_the_mean_size": 9.9, "mean_absolute_difference_in_changes_between_members_as_percent_of_their_mean_size": 5.9}, "CCSD(T) against ωB97M-V": {"on_each_member's_sign": {"agree": 2, "disagree": 0}, "on_each_pair's_order": {"agree": 0, "disagree": 0, "too_close_to_tell": 1}, "mean_difference": 4.1, "mean_absolute_difference_as_percent_of_the_mean_size": 2.5, "mean_absolute_difference_in_changes_between_members_as_percent_of_their_mean_size": 39.2}, "ωB97M-V in C-PCM against ωB97M-V": {"on_each_member's_sign": {"agree": 2, "disagree": 0}, "on_each_pair's_order": {"agree": 1, "disagree": 0}, "mean_difference": -1.6, "mean_absolute_difference_as_percent_of_the_mean_size": 1.0, "mean_absolute_difference_in_changes_between_members_as_percent_of_their_mean_size": 0.0}}}]}